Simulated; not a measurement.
{"formula": "IrPdPt2", "space_group": "P4/mmm", "property": "orbital make-up of the electronic states", "method": {"name": "r²SCAN, with Löwdin's projections of the states", "program": "our DFT code", "known_error": "In our tests on 61 crystals, our DFT code and VASP agreed within 0.05 eV on a centre and 1 point on a share nine times in ten, but another choice of orbitals often changes a share by 10 to 60% of itself, and typically moves a centre by 0.1 eV, or by 0.3 for an early metal's d and 0.7 for a metal's p."}, "notes": ["Our DFT code projects the states on free atoms' orbitals, made orthogonal by Löwdin's method, and our own script averages over energy, so counts and shares are approximate.", "A shell's centre is the mean energy of the middle 80% of its filled states, over all its element's atoms, and its marks are the means around their 10% and 90% points. Its count includes its share of the bonds, so a formally empty shell has one too.", "Energies are from the Fermi level, and states are counted down to −12 eV. A shell may have gaps between its marks, so its centre is a mean and needn't be a level. Weight in a distant band can pull a mark far out, and the centre too.", "Densities of states are of both spins, and are converged to about 5%, except beside narrow peaks and in dips. Those at the Fermi level are averaged over about 0.1 eV, so beside a steep edge they take in its tail.", "The rest of the states lies in shells that aren't named, such as most elements' outer s, or in no orbital, as between the atoms. Most metals' empty p shells aren't projected on, so their neighbours' counts and shares take in part of that weight.", "These states are calculated without spin–orbit coupling, which would split Ir 5d and Pt 5d.", "The remaining notes are on the crystal's structure and ground state.", "The magnetic orders were compared without spin–orbit coupling, which is strong on Ir, and can change which is lowest."], "caution": "The crystal's structure or ground state is in some doubt; see the notes after the results.", "values": {"filled_shells": {"Ir 5d": {"electrons_per_atom": 7.9, "centre_eV": -3.62, "lower_mark_eV": -6.7, "upper_mark_eV": -0.6}, "Pd 4d": {"electrons_per_atom": 9.2, "centre_eV": -2.75, "lower_mark_eV": -5.2, "upper_mark_eV": -0.7}, "Pt 5d": {"electrons_per_atom": 8.9, "centre_eV": -3.72, "lower_mark_eV": -6.3, "upper_mark_eV": -0.9}}, "states_at_the_fermi_level_per_eV_per_atom": 1.47, "mean_states_per_eV_per_atom_in_ranges_from_the_fermi_level": {"−1.5 to 0 eV": 1.22, "−0.3 to 0 eV": 1.37, "0 to 0.3 eV": 1.42, "0 to 1.5 eV": 0.7}, "shares_at_the_fermi_level_percent": {"Pt 5d": 43, "Ir 5d": 34, "Pd 4d": 18, "the rest": 5}, "states_at_the_fermi_level_per_eV_per_atom_of_its_element": {"Ir 5d": 1.98, "Pd 4d": 1.08, "Pt 5d": 1.25}}, "structure": {"cell": {"a": 2.767, "c": 7.799}, "sites": [["Ir", "1a", 0, 0, 0], ["Pd", "1b", 0, 0, 0.5], ["Pt", "2h", 0.5, 0.5, 0.2427]], "relaxed_in": "r²SCAN", "starting_structure": "a calculated one from the Alexandria database"}, "ground_state": {"method": "r²SCAN", "program": "our DFT code", "energy_above_hull_meV_per_atom": 57, "magnetic_order": "ferromagnetic"}, "notes_on_the_results": {"notes": ["Within 1.5 eV of the Fermi level the density of states, per eV and atom and averaged over about 0.1 eV, is highest (1.47) at the Fermi level. Within 1.5 eV of the Fermi level it is lowest (0.26) at the upper end of that range.", "The remaining notes are on the crystal's structure and ground state.", "DFT often gives a metal weak moments that the real one lacks, so this one's may not be real.", "Spin–orbit coupling takes the ground state's largest spin moment from 0.41 to 0.13 μB."]}, "run_times": {"this_property": ["Our DFT code, r²SCAN single point with density of states (4 atoms, 845 k-points, 5,184-point k-mesh for the density of states, spin-polarised): 43 s on 4 vCPUs (AMD EPYC).", "Our DFT code, r²SCAN single point with density of states (4 atoms, 2,527 k-points, 5,184-point k-mesh for the density of states, spin-polarised): 31 s on 16 vCPUs (AMD EPYC).", "Together these used 11 vCPU-minutes."]}}